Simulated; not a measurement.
{"formula": "LaAu2Ge2", "space_group": "I4/mmm", "property": "sound speeds, the Debye temperature, and rough estimates of the thermal conductivity", "method": {"name": "Christoffel's equation for sound, starting from the crystal as relaxed in LAK", "program": "VASP 6.6.1", "run_in": "LAK", "by_quantity": ["Debye temperature, longitudinal speed of sound, transverse speed of sound: LAK, from the elastic constants"], "in_general": "The elastic constants, from strained cells in the ground state's own method, give the speeds and the Debye temperature. Cahill's model gives the conductivity of a glass, and Slack's formula a rough one for the crystal, with no scattering calculated and the anharmonicity guessed from Poisson's ratio. In our test on 51 measured crystals, with r²SCAN's elastic constants, Slack's was typically off by a factor of 2.6, either way. The ground state's own program gives the stresses. Our own scripts fit the elastic constants to them, and apply the published formulas."}, "values": {"longitudinal_sound_speed_of_a_polycrystal_in_km/s": 3.6, "shear_sound_speed_of_a_polycrystal_in_km/s": 1.9, "Debye_mean_of_the_sound_speeds_in_km/s": 2.11, "highest_sound_speed_in_any_direction_in_km/s": 3.8, "lowest_sound_speed_in_any_direction_in_km/s": 1.59, "acoustic_impedance_of_a_polycrystal_in_MRayl": 36.8, "Debye_temperature_from_the_elastic_constants_in_K": 224, "least_lattice_thermal_conductivity_at_300_K_by_Cahill's_model_in_W/(m_K)": 0.5, "lattice_thermal_conductivity_at_300_K_by_Slack's_formula_in_W/(m_K)": null}, "structure": {"cell": {"a": 4.538, "c": 10.69}, "sites": [["La", "2a", 0, 0, 0], ["Au", "4d", 0, 0.5, 0.25], ["Ge", "4e", 0, 0, 0.3834]], "relaxed_in": "LAK", "starting_structure": "a calculated one from the Alexandria database"}, "notes_on_the_results": {"notes": ["Sound, from the elastic constants by VASP's LAK: in a polycrystal 3.60 km/s lengthwise and 1.90 in shear, from a bulk modulus of 83.4 GPa, a shear modulus of 36.8 GPa and a density of 10.23 g/cm³. Its acoustic impedance is 36.8 MRayl.", "The three waves' speeds in km/s are 3.60, 2.13 and 1.59 along a; 3.59, 2.13 and 2.13 along c. Over all directions they range from 1.59 to 3.80.", "Debye temperature: 224 K, from a mean speed of 2.11 km/s, which is over the single crystal's directions and weights the slowest waves most.", "Cahill's model gives 0.50 W/(m K) at 300 K for the conductivity that its lattice would have as a glass, which is roughly the least that it could have.", "In LAK it is a metal, whose electrons carry and scatter heat, so Slack's estimate is left out."]}, "run_times": {"this_calculation": ["The learned potential PET-OMat, finite-difference Hessian to precondition DFT's relaxation, 4 runs (5 atoms): 12 to 13 s each on 4 vCPUs (Intel Xeon), summing to 49 s.", "VASP, LAK relaxation in a fixed cell for the elastic constants, 4 runs (5 atoms, 15×15×15 k-mesh): from 14 min (4 steps) to 3.1 h (12 steps) on 32 vCPUs (AMD EPYC), summing to 5.5 h.", "Together these used 177 vCPU-hours."]}}